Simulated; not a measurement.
{"formula": "MnGa2TeS3", "space_group": "P1", "property": "orbital make-up of the electronic states", "method": {"name": "r²SCAN, with Löwdin's projections of the states", "program": "our DFT code", "known_error": "In our tests on 61 crystals, our DFT code and VASP agreed within 0.05 eV on a centre and 1 point on a share nine times in ten, but another choice of orbitals often changes a share by 10 to 60% of itself, and typically moves a centre by 0.1 eV, or by 0.3 for an early metal's d and 0.7 for a metal's p."}, "notes": ["Our DFT code projects the states on free atoms' orbitals, made orthogonal by Löwdin's method, and our own script averages over energy, so counts and shares are approximate.", "A shell's centre is the mean energy of the middle 80% of its filled states, over all its element's atoms, and its marks are the means around their 10% and 90% points. Its count includes its share of the bonds, so a formally empty shell has one too.", "Energies are from the valence-band top, and states are counted down to −12 eV, or −17 for Ga 4s, Ga 4p, Te 5s, Te 5p and S 3p. A shell may have gaps between its marks, so its centre is a mean and needn't be a level. Weight in a distant band can pull a mark far out, and the centre too.", "The shares of the highest filled and the lowest empty state are means over any states that are degenerate with them. Those within 0.3 eV can differ, since a flatter band nearby can outweigh that state.", "The rest of the states lies in shells that aren't named, such as most elements' outer s, or in no orbital, as between the atoms. Most metals' empty p shells aren't projected on, so their neighbours' counts and shares take in part of that weight.", "These states are calculated without spin–orbit coupling, which would split Te 5p.", "The remaining notes are on the crystal's structure and ground state.", "r²SCAN can choose the wrong magnetic order, or give one to a crystal that really has none."], "caution": "The crystal's structure or ground state is in some doubt; see the notes after the results.", "structure": {"cell": {"a": 5.557, "b": 5.757, "c": 6.502, "alpha": 113.34, "beta": 113.66, "gamma": 91.7}, "sites": [["Mn", "1a", 0, 0, 0], ["Ga", "1a", 0.2016, 0.734, 0.4651], ["Ga", "1a", 0.4599, 0.5117, 0.9772], ["Te", "1a", 0.5934, 0.1371, 0.6883], ["S", "1a", 0.1025, 0.6267, 0.7305], ["S", "1a", 0.3428, 0.4016, 0.2333], ["S", "1a", 0.8368, 0.8504, 0.23]], "relaxed_in": "r²SCAN", "starting_structure": "a calculated one from the Open Quantum Materials Database"}, "values": {"filled_shells": {"Mn 3d": {"electrons_per_atom": 5.3, "centre_eV": -2.68, "lower_mark_eV": -3.9, "upper_mark_eV": -0.9}, "Ga 4s": {"electrons_per_atom": 1.0, "centre_eV": -7.53, "lower_mark_eV": -13.3, "upper_mark_eV": -4.1}, "Ga 4p": {"electrons_per_atom": 1.7, "centre_eV": null, "lower_mark_eV": null, "upper_mark_eV": -1.7}, "Te 5s": {"electrons_per_atom": 1.7, "centre_eV": -10.44, "lower_mark_eV": -11.0, "upper_mark_eV": -5.8}, "Te 5p": {"electrons_per_atom": 4.4, "centre_eV": -1.86, "lower_mark_eV": -4.7, "upper_mark_eV": -0.3}, "S 3p": {"electrons_per_atom": 4.7, "centre_eV": -2.84, "lower_mark_eV": -5.6, "upper_mark_eV": -0.8}}, "shares_within_0.3_eV_of_the_valence_band_top_percent": {"Te 5p": 44, "S 3p": 35, "Mn 3d": 13, "Ga 4p": 3, "Ga 4s": 1, "Te 5s": 1, "the rest": 4}, "shares_within_0.3_eV_of_the_conduction_band_bottom_percent": {"Mn 3d": 57, "Ga 4s": 14, "S 3p": 8, "Ga 4p": 6, "Te 5p": 4, "the rest": 10}, "shares_of_the_highest_filled_state_percent": {"S 3p": 45, "Te 5p": 34, "Mn 3d": 13, "Ga 4p": 4, "Te 5s": 1, "the rest": 3}, "shares_of_the_lowest_empty_state_percent": {"Mn 3d": 50, "Ga 4s": 19, "Te 5p": 9, "S 3p": 9, "Ga 4p": 3, "the rest": 9}}, "ground_state": {"method": "r²SCAN", "program": "our DFT code", "energy_above_hull_meV_per_atom": 34, "magnetic_order": "antiferromagnetic"}, "notes_on_the_results": {"notes": ["Part of Ga 4p lies far down, among the s bands, which pull its lower mark down to −12.8 eV, and can pull its centre too, which comes out at −5.80 eV, so neither is given as a value.", "The remaining notes are on the crystal's structure and ground state.", "Without a U, the gap in r²SCAN of a compound with moments on an open d shell can be several times too narrow."]}, "run_times": {"this_property": ["Our DFT code, r²SCAN single point with density of states (14 atoms, 75 k-points, 660-point k-mesh for the density of states, spin-polarised): 3.6 min on 16 vCPUs (AMD EPYC)."]}}